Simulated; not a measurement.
{"formula": "Sr3SiO", "space_group": "Pnma", "property": "effective masses", "method": {"name": "r²SCAN+rVV10 without spin–orbit coupling or phonons, as the bare bands' conductivity masses, averaged over each edge's carriers at 300 K", "program": "The DFT code and BoltzTraP2 26.3.1", "known_error": "In our tests against HSE06 with spin–orbit coupling, r²SCAN's mean masses were 8% off for the electrons of 12 semiconductors and 13% off for the holes of nine, which were mostly too light."}, "notes": ["A carrier's mass is the harmonic mean over directions.", "The distance to the next band is the least at one k-point, among the states within 0.1 eV of the edge."], "caution": "The crystal's structure or ground state is in some doubt; see the notes after the results.", "values": {"electron_mass_mₑ": 0.24, "electron_masses_by_direction_mₑ": {"along b": 0.13, "along a": 0.36, "along c": 0.39}, "electron_density_of_states_mass_mₑ": 0.28, "effective_density_of_conduction_states_at_300_K_per_cm3": 3.6e+18, "conduction_bottom_at": "Γ", "distance_to_the_next_conduction_band_eV": 0.01, "hole_mass_mₑ": 0.26, "hole_masses_by_direction_mₑ": {"along b": 0.25, "along c": 0.26, "along a": 0.27}, "hole_density_of_states_mass_mₑ": 0.46, "effective_density_of_valence_states_at_300_K_per_cm3": 7.7e+18, "valence_top_at": "Γ", "distance_to_the_next_valence_band_eV": 0.0}, "structure": {"cell": {"a": 7.099, "b": 10.044, "c": 7.103}, "sites": [["Sr", "4c", 0.0069, 0.25, 0.0559], ["Sr", "8d", 0.2235, 0.0289, 0.7233], ["Si", "4c", 0.4811, 0.25, -0.004], ["O", "4a", 0, 0, 0]], "relaxed_in": "r²SCAN+rVV10", "starting_structure": "a measured one from the Crystallography Open Database"}, "ground_state": {"method": "r²SCAN+rVV10", "program": "dft", "energy_above_hull_meV_per_atom": 0, "magnetic_order": "none"}, "notes_on_the_results": {"notes": ["The remaining notes are on the crystal's structure and ground state.", "In r²SCAN+rVV10, a gap as narrow as this crystal's is often half the real one, or less."]}, "run_times": {"this_property": ["r²SCAN+rVV10 single point with band energies, 6 runs (20 atoms, 54 k-points): from 19 s (bands at 26 k-points) to 82 s (bands at 320 k-points) on 16 vCPUs, summing to 5.0 min.", "BoltzTraP2, band interpolation and Boltzmann transport (20 atoms, 6 bands, 497 irreducible k-points): 6 s on 4 vCPUs (AMD EPYC).", "Together these used 80 vCPU-minutes."]}}